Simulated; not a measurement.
{"formula": "Ca3Zn3Si", "space_group": "C2/m", "property": "relaxed structure and formation energy", "method": {"name": "r²SCAN", "program": "dft", "known_error": "On alloys and other crystals with few anions or none in our tests, it missed measured formation enthalpies by 0.05 eV per atom and volumes by 1.5% on average. Its competing phases and elements may have used any of our builds. Put on one zero, their energies agreed within 0.13 meV per atom in nine of ten, but about one magnetic run in fifty ended in another state."}, "notes": ["A learned potential took the relaxation's first steps, and DFT finished it. No distortion of lower symmetry was looked for, except any that an order of spins or orbitals brings, so the crystal may be unstable against one.", "The hull is built from a list of measured and predicted phases of these elements, in the same method. Most of those were relaxed by a learned potential and then loosely by DFT, which in a few left the potential's cell as it was.", "The states at the Fermi level are averaged over about 0.1 eV.", "A label such as Ca1 counts that element's sites, in the structure's order.", "The formation energy is relative to fcc Ca, hcp Zn and diamond Si.", "Our list of phases has no other structure of this formula, so none was compared."], "structure": {"cell": {"a": 10.655, "b": 4.272, "c": 15.043, "beta": 108.4}, "sites": [["Ca", "4i", 0.043, 0, 0.392], ["Ca", "4i", 0.1033, 0, 0.9184], ["Ca", "4i", 0.2609, 0, 0.2376], ["Zn", "4i", 0.3598, 0, 0.4628], ["Zn", "4i", 0.401, 0, 0.9228], ["Zn", "4i", 0.4409, 0, 0.7633], ["Si", "4i", 0.2518, 0, 0.6107]], "relaxed_in": "r²SCAN", "before_relaxation": {"source": "a calculated one from the Alexandria database", "space_group": "C2/m", "cell": {"a": 10.805, "b": 4.266, "c": 15.152, "beta": 108.63}, "sites": [["Ca", "4i", 0.039, 0, 0.391], ["Ca", "4i", 0.1052, 0, 0.9181], ["Ca", "4i", 0.2573, 0, 0.2387], ["Zn", "4i", 0.3579, 0, 0.4627], ["Zn", "4i", 0.399, 0, 0.9223], ["Zn", "4i", 0.4488, 0, 0.7628], ["Si", "4i", 0.2544, 0, 0.611]]}}, "values": {"formation_energy_eV_per_atom": -0.345, "energy_above_hull_meV_per_atom": 67, "cohesive_energy_eV_per_atom": 2.54, "band_gap_eV": 0.0, "states_at_fermi_level_per_eV_per_atom": 0.54, "unenhanced_sommerfeld_coefficient_mJ_per_K2_per_mol_of_atoms": 1.27, "density_g_per_cm3": 3.52, "volume_Å3_per_atom": 23.21, "magnetic_order": "none", "dimensions_of_bonding": 3, "is_polar": false, "nearest_neighbours_Å": {"Zn–Si": 2.52, "Zn–Zn": 2.57, "Ca–Zn": 3.0}, "neighbours": {"Ca1": "7 Zn at 3.00 to 3.29 Å, 4 Si (2 at 3.07, 1 at 3.13 and 1 at 3.34 Å) and 4 Ca (1 at 3.64, 1 at 3.77 and 2 at 3.82 Å)", "Ca2": "7 Zn at 3.05 to 3.23 Å and 6 Ca (3 at 3.78, 1 at 3.85 and 2 at 3.94 Å)", "Ca3": "6 Zn at 3.03 to 3.28 Å, 2 Si at 3.16 Å and 6 Ca at 3.77 to 3.85 Å", "Zn1": "3 Si (2 at 2.52 and 1 at 2.81 Å), 1 Zn at 2.84 Å and 6 Ca at 3.00 to 3.29 Å", "Zn2": "2 Zn at 2.57 and 2.60 Å (121° apart) and 7 Ca at 3.05 to 3.28 Å", "Zn3": "1 Si at 2.53 Å, 1 Zn at 2.57 Å (Si–Zn–Zn 122°) and 7 Ca at 3.03 to 3.23 Å", "Si": "4 Zn (2 at 2.52, 1 at 2.53 and 1 at 2.81 Å) and 6 Ca at 3.07 to 3.34 Å"}, "shortest_distances_of_other_pairs_Å": {"Si–Si": 3.95}, "lowest_mixture_of_other_formulas": [{"formula": "CaZn2", "space_group": "Imma", "share_of_atoms": 0.571, "formation_energy_eV_per_atom": -0.318, "structure_is_from": "the Materials Project"}, {"formula": "Ca2Si", "space_group": "Pnma", "share_of_atoms": 0.286, "formation_energy_eV_per_atom": -0.544, "structure_is_from": "the Materials Project"}, {"formula": "CaZnSi", "space_group": "P6_3/mmc", "share_of_atoms": 0.143, "formation_energy_eV_per_atom": -0.53, "structure_is_from": "the Materials Project"}], "energy_above_that_mixture_meV_per_atom": 67}, "notes_on_the_results": {"notes": ["No lower state came from starting with parallel or opposed spins."]}, "run_times": {"relaxation_and_ground_state": ["The learned potential PET-MAD, first guess at the structure, which DFT may not use (14 atoms): 8 s on 4 vCPUs (Intel Xeon).", "r²SCAN single point, 2 runs (14 atoms): 18 s (120 k-points, light settings) and 35 s (36 k-points, spin-polarised) on 4 vCPUs (AMD EPYC).", "r²SCAN single point, 10 runs (14 atoms): from 15 s to 26 s (both of those: 120 k-points, spin-polarised, light settings) on 16 vCPUs (AMD EPYC), summing to 3.1 min.", "r²SCAN relaxation (14 atoms, 120 k-points, 6 steps): 19 s on 16 vCPUs (AMD EPYC).", "r²SCAN single point with band energies (14 atoms, 144 k-points, bands at 236 k-points): 30 s on 16 vCPUs (AMD EPYC).", "Together these used 67 vCPU-minutes."]}}